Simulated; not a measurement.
{"material": "amorphous Ge₁₇Si₁₄Se₅₇Te₁₂", "nominal_atomic_percent": {"Ge": 17.0, "Se": 57.0, "Si": 14.0, "Te": 12.0}, "how_its_cells_were_made": "A learned potential (a NEP) cooled 6 melts of about 100 atoms (starting temperature 1200 K) at 0.7 K/ps, under 0.3 GPa, and another, PET-MAD, annealed them. VASP, in r²SCAN+rVV10 without spin, then relaxed each glass's atoms and volume at 0 K. The melts were cooled under a load, which was chosen to bring six trial glasses near their measured densities. So fast a quench leaves more disorder than a real glass has, and the composition may really crystallise or unmix.", "cell": "Number 2 of 6. One cell's values scatter about the glass's.", "atoms_in_the_cell": {"Ge": 17, "Se": 57, "Si": 14, "Te": 12}, "structure": {"method": "A learned potential's quench, last relaxed in r²SCAN+rVV10 by our DFT code.", "cubic_cell_side_angstrom": 14.571, "positions_angstrom": {"Ge": [[11.04, 5.14, 1.07], [6.25, 9.85, 7.96], [2.66, 4.55, 11.69], [2.99, 11.03, 13.97], [6.81, 3.58, 13.13], [0.32, 4.23, 9.76], [0.79, 0.95, 8.15], [6.6, 14.3, 13.02], [0.21, 10.19, 12.46], [9.14, 5.32, 4.09], [13.75, 6.05, 7.04], [13.19, 4.05, 4.14], [11.54, 0.46, 8.5], [9.33, 13.37, 11.1], [13.2, 7.62, 10.14], [3.89, 4.65, 0.28], [3.7, 3.01, 3.55]], "Se": [[4.27, 14.0, 12.62], [7.2, 5.11, 5.44], [8.36, 7.75, 0.15], [10.04, 14.35, 1.96], [12.82, 11.34, 7.07], [3.36, 5.12, 2.52], [12.41, 2.02, 3.04], [14.41, 7.82, 12.16], [7.79, 7.63, 11.16], [11.24, 9.02, 10.17], [2.27, 1.21, 2.93], [2.51, 11.25, 6.73], [10.92, 4.4, 5.59], [8.46, 1.4, 5.38], [0.22, 3.22, 7.62], [12.77, 5.26, 10.14], [2.18, 5.72, 9.7], [3.39, 3.69, 5.82], [0.41, 4.08, 1.34], [8.9, 4.04, 12.15], [12.56, 5.9, 2.66], [10.53, 14.45, 12.87], [3.5, 13.28, 0.14], [10.45, 11.19, 4.29], [3.46, 2.38, 14.25], [5.11, 2.3, 6.73], [11.73, 7.54, 6.62], [7.34, 0.1, 10.8], [3.67, 10.93, 3.05], [4.63, 8.41, 8.92], [9.51, 7.69, 3.93], [11.75, 3.4, 14.14], [7.47, 12.56, 14.37], [6.05, 10.11, 5.61], [9.03, 4.22, 2.02], [4.61, 13.7, 5.45], [5.92, 2.29, 3.19], [14.01, 9.4, 4.46], [0.22, 8.19, 8.18], [6.12, 11.96, 9.01], [7.52, 10.57, 2.47], [5.81, 7.58, 2.71], [11.84, 0.69, 6.13], [9.63, 5.76, 8.84], [2.93, 0.07, 8.78], [10.23, 2.46, 8.72], [10.91, 11.31, 0.51], [1.03, 2.82, 11.55], [0.93, 10.21, 0.21], [6.11, 5.4, 14.41], [10.24, 13.1, 8.94], [8.55, 9.18, 7.68], [14.48, 0.8, 0.13], [4.81, 9.53, 14.45], [0.79, 14.51, 6.0], [2.59, 6.08, 13.46], [13.32, 12.83, 3.23]], "Si": [[1.55, 2.14, 0.99], [10.26, 2.32, 6.44], [2.73, 13.55, 6.76], [7.96, 8.3, 2.35], [9.3, 7.96, 9.44], [4.26, 11.44, 5.26], [13.29, 9.14, 6.63], [9.69, 13.18, 0.02], [11.17, 12.43, 2.5], [6.73, 2.89, 5.23], [13.28, 2.56, 1.03], [12.7, 11.25, 4.76], [5.4, 9.76, 2.09], [8.17, 5.48, 10.55]], "Te": [[12.9, 11.63, 11.78], [6.22, 10.92, 11.31], [13.69, 14.57, 9.87], [4.52, 6.72, 7.04], [2.59, 10.96, 11.44], [9.06, 10.85, 11.62], [2.91, 7.94, 5.19], [4.94, 3.05, 11.2], [6.32, 4.39, 9.24], [0.94, 6.0, 4.93], [7.22, 1.59, 0.09], [10.81, 7.37, 14.3]]}}, "density": {"method": "The volume that VASP's r²SCAN+rVV10 gave after the learned potential's quench.", "known_error": "It was about 4% under the measured density in 32 chalcogenide glasses and films.", "g_per_cm3": 4.11}, "thermal_conductivity": {"method": "Calculated by the harmonic theory of Allen and Feldman, in r²SCAN+rVV10 without spin, by our plane-wave PAW DFT code. That relaxed the cell's atoms again at its volume, to 0.003 eV/Å, and found its force constants by perturbation theory, at 300 eV and Γ. They were interpolated to 4×4×4 wavevectors. The long-ranged forces of the Born charges are left out in this cell, and the levels there are smeared by 0.05 eV. A mode's diffusivity sums its couplings to the others by the heat flux, and we gave that sum's delta function a Gaussian's standard deviation of 0.42 meV, which is four spacings of the lower half of the modes. The modes have Bose–Einstein statistics, and the structure is frozen at every temperature. Anharmonicity, the long free paths of sound waves, any electrons' heat and a film's interfaces are left out.", "known_error": "It usually reads low, and it failed its check on changes. For about 35 chalcogenide glasses and films at room temperature, it gave a median of about 0.75 of the measured value, and 0.6 to 1.15 for eight in ten. Most bulk selenides read about 0.7, as did Ge₂Sb₂Te₅, the best-measured film, while one laboratory's films and two Te-rich glasses mostly read high. It followed the changes among bulk Ge–Ga–Se glasses, but among like tellurides it did worse than assuming none. Other temperatures are unchecked, and many such glasses soften or crystallise below 600 K.", "cautions": ["Some of these results are doubtful; see the notes after them."], "at_300_k_w_per_m_k": 0.141, "along_x_y_and_z_at_300_k_w_per_m_k": [0.169, 0.123, 0.131], "by_temperature_w_per_m_k": {"100 K": 0.129, "150 K": 0.136, "200 K": 0.138, "250 K": 0.14, "300 K": 0.141, "400 K": 0.142, "500 K": 0.142, "600 K": 0.142}, "notes_on_the_results": {"cautions": ["In this cell, some interpolated modes away from Γ are imaginary, and are left out.", "Its response to a field was very uneven, or off by over 10% by the program's estimate, so it was run again without the field."]}}, "run_times": ["r²SCAN+rVV10 relaxation, perturbation theory with a field and Allen–Feldman sums in our DFT code (100 atoms): 1,089 s on 16 vCPUs (AMD EPYC).", "r²SCAN+rVV10 relaxation, perturbation theory and Allen–Feldman sums in our DFT code (100 atoms): 918 s on 16 vCPUs (AMD EPYC)."]}